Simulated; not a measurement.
{"defect": "a dangling bond on Si, backed by two Si and one Ge", "passivant": "As in place of the Si", "place": "0.8 Å into the Si₀.₅Ge₀.₅ from interface 2, strained Si₀.₅Ge₀.₅(001) under SiO₂", "stack": "SiO₂ on strained Si₀.₅Ge₀.₅(001)", "series": ["one dangling bond's passivants (at H110, a dangling bond on Si, backed by two Si and one Ge) in a stack of SiO₂ on strained Si₀.₅Ge₀.₅(001), by the passivant", "As in place of the Si on the dangling bonds in a stack of SiO₂ on strained Si₀.₅Ge₀.₅(001)", "As in place of the X (X is the site's own atom), at the dangling bond that H110 leaves in a stack of SiO₂ on Si(001) (model 3), and in stacks of the same bonding, by the channel's share of Ge"], "model": "The clean cell has 208 atoms and is 10.9 × 10.9 Å in the plane. It repeats 18 Å of Si₀.₅Ge₀.₅ and 12 Å of amorphous SiO₂, with no vacuum. In the plane the Si₀.₅Ge₀.₅ has r²SCAN's lattice constant of Si (a = 5.444 Å). The alloy is ordered, but its atoms that bond to the film's anions are all Si, and so are those that bear H. Its band edges are those of a 16-atom cell, which in r²SCAN lay within 0.06 eV (about 10% of the gap) of the mean of six random 64-atom ones. The film is one small, fully bonded network of about 2.2 g/cm³, which stands in for the glass. The channel's atoms with one, two and three bonds to O number 2, 5 and 2 at interface 1, and 2, 5 and 0 at interface 2. The cell has the bonds of a model of SiO₂ on Si(001). That is one of 48 networks that were annealed by switching bonds under a model of springs, with six H atoms on chosen sorts of site. The learned potential PET-MAD relaxed the lowest, and r²SCAN chose among eight for a low energy, a clean gap, a small field in the channel and a usual density. The cell was aged until 47 anneals and pushes with PET-MAD proposed nothing that r²SCAN put 0.01 eV lower. r²SCAN then relaxed its atoms and its period. A real interface has many local structures, and this is only one. The disorder of so small a cell leaves a built-in field of about 0.5 V/nm in the film, in HSE06, which shifts its levels with depth.", "method": "Plane-wave PAW DFT in our DFT code, with waves that fade out about a cutoff of 510 eV and end at 561, the one k-point (¼, ¼, ¼) and 0.01 eV of Gaussian smearing. The meta-GGA r²SCAN and the screened hybrid HSE06 each relaxed all the atoms, at a fixed lattice. The learned potential PET-MAD, which knows no charge, relaxed 11 starts of the bare defect and 15 with the passivant, and proposed their forms. Rough neutral single points, and then the relaxed states' orbitals, suggested which charges could be stable with the Fermi level between about -1.6 and 2.5 eV on HSE06's scale below. No charge past ±4 was tried, nor past ±2 in a cell that differs from the clean one only by an O atom or an added H. r²SCAN relaxed the likeliest forms, and any that were built by rule, with the charge +1, 0 or −1 when bare and +2, +1, 0, −1 or −2 with the passivant. HSE06 relaxed the lowest of them, and further starts. Each charge's lowest state was then solved again with a free spin and a search for lower electronic states. A charge counts only if it stays at the defect, and its periodic images are removed by this study's own solution of Komsa and Pasquarello's model for layered dielectrics. The single points are only of the charges that HSE06 holds. So small a cell can't show a shallow level. A layer's band edges are calculated apart, in the same functional on a k-mesh, and lined up by the potential at its inner atoms. They are the bulk material's, and lack a thin layer's confinement, though a monolayer's are those of the lone sheet. A crystal's have r²SCAN's shift from spin–orbit coupling, which nothing else has, and a glass's lie in the tails of its bands. No energy has vibrations or temperature.", "known_errors": "Against 10 measured activation energies of H₂'s reaction with dangling bonds and of the H's loss, with zero-point terms, HSE06 was 0.35 eV off on average (16% of their size). That missed our marks, but beat predicting no change between like cases. The others' mean misses were: HISS 0.36 eV (17%), r²SCAN 0.39 eV (18%). At the Si and Ge of a channel, its barriers counted from H₂ in the gas were on average 0.33 eV too low (21%), and its energies to free an H atom 0.48 eV too high (18%). Some of the measured barriers count from H₂ dissolved in the oxide, which could move that first error by 0.1 eV (6%) either way. Those are all in Si, SiGe, SiC or SiO₂, and no other material's, passivant's or step's energy was checked. r²SCAN's anharmonic X–H stretches were on average 2.6% from 12 measured ones, some of them on free surfaces. That failed our check, as it did no better between like cases than predicting no change. Against 10 measured levels of dangling bonds at Si and SiC under SiO₂, HSE06 was 0.58 eV off on average (28% of the gap). That failed our check, as it did no better between like cases than predicting no change. On Si its +1/0 levels were on average 0.31 eV too low (28%), and its 0/−1 levels 0.13 eV too high (12%). On SiC those of a C adatom over a second-layer C, which may not be the measured centre, were 2.01 eV too high (62%). Against 46 measured levels of main-group defects in bulk crystals, placed in the middle of such stacks' channels, HSE06 gave a value for 43, and was 0.13 eV off on average (7% of the gap). That missed our marks, but beat predicting no change between like cases. Against 24 measured levels of transition metals placed likewise, HSE06 was 0.18 eV off on average (13% of the gap). That passed our check. Against 9 measured levels in insulators, which are less surely assigned, HSE06 gave a value for 7, and was 0.54 eV off on average (8% of the insulator's calculated gap), mostly too low. That missed our marks, but beat predicting no change between like cases. Against 36 measured valence offsets at insulators, HSE06 was 0.73 eV off on average (36% of their size), mostly too low. That missed our marks, but beat predicting no change between like cases. HSE06's isotropic hyperfine couplings were a median of 22% from 9 measured ones. That missed our marks, but beat predicting no change between like cases. This stack's HSE06 barrier for electrons from Si₀.₅Ge₀.₅ into amorphous SiO₂, as a mean over its interfaces, is 0.70 eV (23%) under one laboratory's measurement. A 4×4 k-mesh moved r²SCAN's formation energies of seven defects by up to 0.03 eV (about 1%) in a stack on Si that is 12 Å wide, and a Si vacancy's by 0.18 eV (about 5%) in one of 11 Å. The search for forms had one round unless the method says two, and it can miss a lower one, above all in a glass. After one round, a harder search put some charge over 0.1 eV lower in r²SCAN in 18 of 70 random defects, by 0.55 eV on average (19% of those formation energies) and up to 1.3. After two, a third round did so in 8 of 50 others, by 0.47 eV on average (23% of those formation energies) and up to 1.0. A state with fewer than two unpaired electrons had our DFT code's light search for lower electronic states, and its standard one lowered none of 180 such states. In 139 defects, VASP's r²SCAN levels on the same structures differed by 0.02 eV on average (0.8% of the first layer's HSE06 gap). In 73 cases drawn at random, a wider search from another seed found a passivated form over 0.1 eV lower in r²SCAN for 21, by up to 3.44 eV (74% of its binding energy). In 69 cases, VASP's r²SCAN binding energy on the same structures differed by 0.03 eV on average (0.5%).", "notes": ["Bare: At a level outside the gap of Si₀.₅Ge₀.₅, one of the two charges would in time give its carrier to those bands. It stays at the defect here, since this thin cell's gap is wider or its own atoms hold it.", "With the passivant: Other charges were tried only in r²SCAN, which gave none that HSE06 took up. This cell can't show a shallow level."], "conventions": "Edges, levels and orbitals count from each functional's own valence edge of Si₀.₅Ge₀.₅, where that layer comes nearest to the bare defect. A built-in field makes that edge vary with depth, which moves any energy that changes the charge. A binding energy is what it takes to remove the passivant, and a reaction energy is negative where passivation gives energy off. A solid element has its r²SCAN structure, with rVV10 for As, a dense k-mesh, and no spin unless it's Cr, Mn, Fe, Co or Ni. An energy at an edge or at mid-gap has the Fermi level there in Si₀.₅Ge₀.₅, and each defect in its lowest held charge. Atoms keep their numbers in the clean stack, added ones follow those, and z runs across the layers. Each near atom is at its periodic image nearest the defect, so a bond may cross the cell's edge. An IAO charge is an atom's charge in our DFT code's intrinsic atomic orbitals.", "band_edges_eV": {"HSE06": {"Si₀.₅Ge₀.₅": {"valence": 0.0, "conduction": 0.74}, "amorphous SiO₂": {"valence": -4.68, "conduction": 2.8}}, "HISS": {"Si₀.₅Ge₀.₅": {"valence": 0.0, "conduction": 0.98}, "amorphous SiO₂": {"valence": -5.21, "conduction": 3.33}}, "TASK": {"Si₀.₅Ge₀.₅": {"valence": 0.0, "conduction": 0.72}, "amorphous SiO₂": {"valence": -4.43, "conduction": 4.07}}, "r²SCAN": {"Si₀.₅Ge₀.₅": {"valence": 0.0, "conduction": 0.42}, "amorphous SiO₂": {"valence": -4.05, "conduction": 2.32}}, "G₀W₀ from HSE06, in the bulk crystal, on HSE06's scale, with no like correction to the defect's levels": {"known_error": "G₀W₀'s edges aren't shown to be better than the hybrids'. It has no vertex terms or vibrations, its gap of Si is 1.41 eV, or 26% over the 1.12 measured at room temperature, and a start from r²SCAN made seven crystals' gaps 6 to 15% narrower.", "Si₀.₅Ge₀.₅": {"valence": -0.55, "conduction": 0.43}}}, "reaction_energy_at_mid-gap_eV": {"exchanging atoms with grey As and Si": {"HSE06": -1.38, "HISS": -1.43, "r²SCAN": -1.34}}, "effect on the gap of Si₀.₅Ge₀.₅": {"bare, it has a deep level in the gap; with the passivant, it is neutral across the gap": ["HSE06", "HISS", "r²SCAN"]}, "lowest_held_charges_as_the_Fermi_level_rises_through_that_gap": {"bare": {"HSE06": ["0", "−1"], "HISS": ["0", "−1"], "TASK": ["0", "−1"], "r²SCAN": ["0", "−1"]}, "passivated": {"HSE06": ["0"], "HISS": ["0"], "r²SCAN": ["0"]}}, "charge_transition_levels_eV": {"bare": {"+1/0": {"HSE06": -0.44, "HISS": -0.41, "TASK": -0.66}, "0/−1": {"HSE06": 0.41, "HISS": 0.72, "TASK": 0.32, "r²SCAN": 0.2}}, "passivated": "No deep level was found."}, "agreement_of_the_functionals": {"all_give_the_reaction_with_the_elements_one_sign": true, "all_give_one_effect_on_the_gap": true}, "bare_at_mid-gap_in_HSE06": [{"charge": "0", "net_spin_moment_mu_B": 1, "atoms": [{"atom": "Si7", "bonds_angstrom": {"Si16": 2.35, "Ge15": 2.381, "Si8": 2.4}, "bond_angles_degrees": [106.2, 108.3, 111.8], "iao_charge": 0.01, "iao_charge_in_the_clean_stack": 0.12}], "largest_move_of_a_host_atom_angstrom": {"within 5 Å": 0.1, "beyond": 0.06}, "hirshfeld_spins": {"Si7": 0.57}, "hyperfine_couplings_MHz": [{"atom": "Si7", "isotope": "Si-29", "isotropic": -310.5, "principal_values": [-448.6, -242.9, -239.9]}, {"atom": "Si23", "isotope": "Si-29", "isotropic": -38.9, "principal_values": [-44.3, -36.7, -35.7]}, {"atom": "Si8", "isotope": "Si-29", "isotropic": -22.0, "principal_values": [-33.9, -17.1, -15.1]}, {"atom": "Ge24", "isotope": "Ge-73", "isotropic": -19.0, "principal_values": [-21.0, -18.4, -17.7]}], "localised_orbitals": [{"eV": 0.74, "spin": "down", "filling": 0.0, "share_on_the_near_atoms": 0.71, "largest_shares": {"Si7": 0.38, "Si8": 0.07}}], "included_correction_for_periodic_images_eV": 0.0}], "passivated_in_HSE06": [{"charge": "0", "net_spin_moment_mu_B": 0, "atoms": [{"atom": "As209", "bonds_angstrom": {"Si16": 2.429, "Si8": 2.444, "Ge15": 2.472}, "bond_angles_degrees": [99.0, 99.5, 103.5], "iao_charge": -0.14}], "new_bonds_angstrom": {"Si8–As209": 2.44, "Ge15–As209": 2.47, "Si16–As209": 2.43}, "largest_move_of_a_host_atom_angstrom": {"within 5 Å": 0.06, "beyond": 0.06}, "included_correction_for_periodic_images_eV": 0.0, "near_atoms_angstrom": {"As209": [0.0, 0.0, 0.0], "Si16": [0.84, -1.72, 1.49], "Si8": [1.64, 1.79, 0.23], "Ge15": [-1.79, 0.93, 1.42], "O175": [-2.27, -2.04, -0.84], "O185": [1.87, 2.29, -1.34], "O186": [-0.38, -2.04, -2.69], "Si128": [-1.97, -1.97, -2.44], "Ge24": [2.26, -0.48, 2.92], "Si23": [-0.57, 2.27, 2.96], "O146": [2.21, -1.4, -2.88], "Ge11": [3.55, 0.94, 1.43], "Si14": [0.8, 3.54, 1.58], "Si6": [1.95, -3.46, 0.33], "O167": [-2.61, -0.59, -3.02], "Si4": [-3.51, 2.02, 0.11], "O156": [2.86, -2.92, -0.91]}}], "charges_tried_and_not_held_with_the_passivant": {"r²SCAN": {"+2": "a hole lay in the stack's own filled states, wholly or in part", "+1": "a hole lay in the stack's own filled states, wholly or in part", "−1": "an electron lay in the stack's own empty states, wholly or in part", "−2": "an electron lay in the stack's own empty states, wholly or in part"}}, "run_times": ["r²SCAN relaxation in our DFT code, 9 runs (207 to 208 atoms): 57 to 221 s each on 16 vCPUs (AMD EPYC).", "search of the defect's forms with the learned potential PET-MAD, 2 runs (207 atoms): 134 to 177 s each on 16 vCPUs (AMD EPYC, Intel Xeon).", "r²SCAN single point with a search for lower states in our DFT code, 6 runs (207 to 208 atoms): 113 to 323 s each on 16 vCPUs (AMD EPYC).", "r²SCAN rough single points on the proposed forms in our DFT code, 3 runs (207 atoms): 33 to 115 s each on 16 vCPUs (AMD EPYC, AMD EPYC 9755, Intel Xeon Platinum 8124M).", "HSE06 relaxation in our DFT code (208 atoms): 292 s on 16 vCPUs (AMD EPYC).", "HSE06 single point with a search for lower states in our DFT code, 3 runs (207 to 208 atoms): 31 to 39 s each on one H200.", "HSE06 relaxation in our DFT code (207 atoms): 25 s on one H200.", "HSE06 relaxation in our DFT code, 3 runs (207 atoms): 15 to 22 s each on one H100.", "HSE06 single point with a search for lower states in our DFT code, 2 runs (207 atoms): 34 to 37 s each on one H100.", "HISS single point with a search for lower states in our DFT code, 4 runs (207 to 208 atoms): 50 to 64 s each on one H100.", "HISS single point with a search for lower states in our DFT code (207 atoms): 49 s on one H200.", "TASK single point with a search for lower states in our DFT code, 4 runs (207 to 208 atoms): 99 to 520 s each on 16 vCPUs (AMD EPYC).", "r²SCAN relaxation in our DFT code, 8 runs (207 atoms): 12 to 25 s each on one H100.", "r²SCAN single point with a search for lower states in our DFT code (207 atoms): 14 s on one H100."]}